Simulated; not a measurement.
{"material": "amorphous Si₅₈B₃₂Al₁₀ oxide", "nominal_atomic_percent": {"Al": 3.58, "B": 11.47, "O": 64.16, "Si": 20.79}, "how_its_cells_were_made": "The learned potential PET-MAD-S 1.6 cooled 6 melts of about 101 atoms (starting temperature 4100 to 4500 K) at 110 to 120 K/ps, with its pressure corrected to DFT's, to 45% of their starting temperature, and then to 300 K in a few ps. VASP, in r²SCAN+rVV10 without spin, then relaxed each glass's atoms and volume at 0 K. Springs kept the hot anions from pairing. So fast a quench leaves more disorder than a real glass has, and the composition may really crystallise or unmix.", "caution": "Some of these results are doubtful; see the notes after them.", "cell": "Number 6 of 6. One cell's values scatter about the glass's.", "atoms_in_the_cell": {"Al": 4, "B": 12, "O": 66, "Si": 21}, "structure": {"method": "A learned potential's quench, last relaxed in r²SCAN+rVV10 by our DFT code.", "cubic_cell_side_angstrom": 11.091, "positions_angstrom": {"Al": [[8.06, 2.34, 2.02], [5.23, 10.63, 7.16], [5.18, 4.54, 6.38], [9.7, 10.97, 0.93]], "B": [[6.35, 3.23, 4.12], [10.33, 7.93, 8.63], [8.34, 6.35, 4.16], [1.85, 2.69, 1.38], [4.87, 10.95, 0.16], [0.89, 9.83, 9.08], [6.38, 1.72, 10.8], [4.5, 5.18, 10.04], [3.81, 8.47, 8.74], [3.2, 2.43, 6.63], [3.94, 3.62, 0.79], [3.87, 1.96, 2.45]], "O": [[9.86, 3.45, 10.4], [1.16, 8.78, 3.46], [9.3, 1.14, 2.31], [4.53, 9.36, 8.01], [4.84, 6.23, 6.14], [7.11, 7.85, 10.93], [4.6, 6.95, 3.54], [5.14, 1.08, 10.71], [3.54, 10.63, 0.37], [8.27, 2.09, 7.58], [9.87, 7.65, 9.88], [9.39, 6.48, 3.28], [10.08, 7.02, 7.64], [7.08, 1.62, 0.84], [1.15, 2.22, 9.86], [10.3, 5.67, 0.52], [1.58, 5.5, 7.49], [1.26, 11.0, 8.5], [0.08, 8.03, 0.99], [3.64, 1.72, 5.61], [6.56, 8.44, 2.35], [7.87, 5.3, 10.68], [8.45, 9.81, 0.94], [2.59, 8.28, 1.31], [8.68, 3.89, 1.64], [9.54, 8.7, 5.75], [1.16, 3.57, 5.67], [7.24, 2.54, 3.58], [4.73, 4.2, 10.96], [10.98, 2.06, 7.69], [7.06, 6.24, 3.75], [4.56, 1.14, 3.3], [10.79, 4.32, 3.71], [1.12, 6.56, 9.95], [2.58, 3.66, 0.73], [9.73, 0.08, 6.67], [2.91, 7.6, 8.17], [4.58, 2.94, 1.81], [3.47, 3.85, 6.61], [5.85, 10.07, 0.45], [0.12, 10.81, 1.86], [5.11, 10.66, 5.46], [5.93, 0.93, 7.77], [5.5, 3.91, 4.75], [10.11, 10.68, 4.21], [11.07, 9.06, 8.39], [0.03, 6.53, 5.2], [2.52, 1.84, 2.24], [2.73, 10.65, 4.32], [10.12, 0.87, 10.67], [6.83, 2.43, 9.73], [6.09, 3.6, 7.47], [0.87, 9.72, 5.85], [2.56, 1.95, 7.7], [3.07, 8.21, 5.27], [8.56, 6.31, 5.53], [0.41, 1.76, 3.84], [1.47, 9.42, 10.24], [5.95, 6.09, 1.37], [3.89, 8.44, 10.12], [9.75, 2.6, 5.52], [3.33, 5.24, 9.36], [0.51, 2.55, 1.16], [5.5, 6.08, 9.83], [1.0, 6.39, 2.69], [2.65, 5.66, 4.94]], "Si": [[10.88, 5.93, 3.67], [1.23, 7.91, 2.11], [1.98, 9.29, 4.75], [3.85, 6.81, 4.98], [10.37, 10.07, 5.67], [7.04, 9.08, 0.9], [10.66, 0.59, 3.09], [6.02, 6.96, 2.74], [9.64, 1.69, 6.88], [2.85, 9.22, 11.09], [1.19, 1.5, 8.44], [2.11, 4.77, 6.16], [9.14, 4.55, 0.27], [4.03, 0.44, 4.66], [10.91, 6.95, 10.89], [11.05, 3.07, 4.67], [9.86, 7.14, 6.05], [6.75, 2.28, 8.12], [6.65, 6.31, 10.98], [2.22, 6.26, 8.79], [10.9, 2.27, 10.79]]}}, "density": {"method": "The volume that VASP's r²SCAN+rVV10 gave after the learned potential's quench.", "known_error": "It was 4% from the measured density (root mean square) in 45 oxide glasses and dense films.", "g_per_cm3": 2.29}, "thermal_conductivity": {"method": "Calculated by the harmonic theory of Allen and Feldman, in r²SCAN+rVV10 without spin, by our plane-wave PAW DFT code. That relaxed the cell's atoms again at its volume, to 0.003 eV/Å, and found its force constants by perturbation theory, at 500 eV and Γ. They were interpolated to 4×4×4 wavevectors, with the long-ranged forces of the Born charges. A mode's diffusivity sums its couplings to the others by the heat flux, and we gave that sum's delta function a Gaussian's standard deviation of 1.6 meV, which is four spacings of the lower half of the modes. The modes have Bose–Einstein statistics, and the structure is frozen at every temperature. Anharmonicity, the long free paths of sound waves, any electrons' heat and a film's interfaces are left out.", "known_error": "It usually reads low, and it failed its check on films. For about 55 bulk oxide glasses at room temperature, it gave a median 0.8 of the measured value, and 0.65 to 1.1 for eight in ten. About a quarter of those were measured as diffusivities, which we multiplied by our own heat capacities. For 19 oxide and nitride films the median was 0.8 too, but that range was 0.5 to 1.6, and it predicted the changes between one laboratory's films no better than assuming none. In–Zn and In–Ga–Zn oxides read 0.45 to 0.75, and no oxide of Hf or Zr could be checked. Other temperatures are nearly unchecked, and the cold values can be much lower still, as Si₃N₄'s was at 100 K.", "at_300_k_w_per_m_k": 0.846, "along_x_y_and_z_at_300_k_w_per_m_k": [0.777, 0.942, 0.82], "by_temperature_w_per_m_k": {"100 K": 0.426, "150 K": 0.585, "200 K": 0.698, "250 K": 0.782, "300 K": 0.846, "400 K": 0.937, "500 K": 0.997, "600 K": 1.04}}, "dielectric_response": {"method": "Perturbation theory in r²SCAN+rVV10 by our DFT code, on a shifted 2×2×2 mesh, with the ions' part from the harmonic modes at Γ. One soft mode can dominate that part in a cell.", "known_error": "These weren't themselves checked against measurements. In 356 oxide cells both constants were a median 2% above those of a method in VASP, whose static constant erred by about 25% against measured oxides. That one was 1.6 to 1.8 times too high for five of nine films with much La or Zr, and only 0.4 to 0.6 of the four highest measured constants, those of Nb₂O₅, SrTa₂O₆, LaLuO₃ and a bismuth borate.", "electronic_dielectric_constant": 2.27, "static_dielectric_constant": 4.12, "mean_born_charges_e": {"Al": 2.69, "B": 2.18, "O": -1.59, "Si": 3.25}}, "notes_on_the_results": {"caution": ["In this cell, as last relaxed in r²SCAN+rVV10 by our DFT code, boron has only two neighbours within 2 Å at 1 of 12 sites. The learned potential's fast quench often leaves such atoms, which a real glass needn't have. In r²SCAN+rVV10, cells with them typically have a harmonic mode at 1,800 to 2,100 cm⁻¹, which cells without them lack."]}, "run_times": ["r²SCAN+rVV10 relaxation, perturbation theory with a field and Allen–Feldman sums in our DFT code (103 atoms): 386 s on 16 vCPUs (AMD EPYC)."]}